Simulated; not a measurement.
{"formula": "Ta2CTe2", "space_group": "R-3m", "property": "one free layer's structure and bands, and the energy to peel it off the crystal", "method": {"name": "r²SCAN+rVV10", "program": "dft", "known_error": "In our tests its exfoliation energies lay within the wide scatter of measurements for three crystals and 35% under the one measurement for a fourth, and of gapless layers only graphene has been compared, whose work function it put 0.3 eV too low."}, "notes": ["The layer's values leave out spin–orbit coupling.", "The shortest contact between the crystal's layers is Te–Te.", "The layer was relaxed with about 14 Å of vacuum between its images, keeping its symmetry, and wasn't tested for distortions or unstable vibrations. Its cell is converged to about 0.3% by its stress, with any steps made between relaxations in fixed cells.", "The space group and the ground state are the bulk crystal's, as are the sizes of the errors in the later notes, though their warnings about the method hold for the layer too."], "caution": "Some of these results are doubtful; see the notes after them.", "structure": {"free_layer": {"layer_group_in_its_standard_setting": "p-3m1", "cell": {"a": 3.42, "b": 3.42, "gamma": 120.0}, "columns": ["element", "x", "y", "height_Å"], "atoms": [["Ta", 0.6667, 0.3333, -1.097], ["Ta", 0.3333, 0.6667, 1.097], ["C", 0.0, 0.0, 0.0], ["Te", 0.3333, 0.6667, -3.101], ["Te", 0.6667, 0.3333, 3.101]], "relaxed_in": "r²SCAN+rVV10"}, "bulk_crystal": {"cell": {"a": 3.42, "c": 29.803}, "sites": [["Ta", "6c", 0, 0, 0.3701], ["C", "3a", 0, 0, 0], ["Te", "6c", 0, 0, 0.2292]], "relaxed_in": "r²SCAN+rVV10", "starting_structure": "a guess, made by putting other elements into another crystal's structure, and relaxing or resizing it with learned potentials"}}, "values": {"exfoliation_energy_meV_per_Å2": 22.5, "exfoliation_energy_meV_per_atom": 46, "exfoliation_energy_from_a_better_stacking_meV_per_Å2": 26.5, "layer_band_gap_eV": 0.0, "layer_states_at_fermi_level_per_eV_per_atom": 0.21, "layer_band_overlap_eV": 0.46, "layer_work_function_eV": 4.38, "layer_magnetic_order": "none", "layer_thickness_between_outermost_nuclei_Å": 6.2, "layer_strain_when_freed_percent": 0.0, "layer_spacing_in_the_crystal_Å": 9.93, "shortest_contact_between_layers_Å": 4.22}, "ground_state": {"method": "r²SCAN+rVV10", "program": "dft", "energy_above_hull_meV_per_atom": 9, "magnetic_order": "none"}, "notes_on_the_results": {"notes": ["By an estimate from runs of rigid layers, the crystal would gain 4.0 meV/Å² by sliding its layers to another stacking.", "The layer's bands overlap only slightly, and the method makes gaps too narrow, so the real layer may have one.", "The remaining notes are on the crystal's structure and ground state.", "The crystal lies 9 meV per atom above another structure of this formula, one built by analogy with a form of Ta₂CS₂, in space group P-3m1."]}, "run_times": {"this_property": ["r²SCAN+rVV10 single point, 9 runs (5 atoms): from 9 s (256 k-points, cell with vacuum) to 34 s (1,792 k-points) on 4 vCPUs (AMD EPYC), summing to 2.6 min.", "r²SCAN+rVV10 single point (5 atoms, 1,792 k-points): 21 s on 16 vCPUs (AMD EPYC).", "r²SCAN+rVV10 relaxation in a fixed cell, 2 runs (5 atoms, 256 k-points, cell with vacuum): 7 s (3 steps) and 7 s (5 steps) on 16 vCPUs (AMD EPYC).", "r²SCAN+rVV10 single point with band energies, 2 runs (5 atoms, 256 k-points, cell with vacuum): 7 s (bands at 168 k-points) and 11 s (bands at 350 k-points) on 16 vCPUs (AMD EPYC).", "r²SCAN+rVV10 single point with band energies (5 atoms, 256 k-points, bands at 26 k-points, cell with vacuum): 10 s on 4 vCPUs (AMD EPYC).", "Together these used 25 vCPU-minutes."]}}